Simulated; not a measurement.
{"formula": "Sr2AlSi", "space_group": "P2_1/m", "property": "orbital make-up of the electronic states", "method": {"name": "r²SCAN, with Löwdin's projections of the states", "program": "our DFT code", "known_error": "In our tests on 61 crystals, our DFT code and VASP agreed within 0.05 eV on a centre and 1 point on a share nine times in ten, but another choice of orbitals often changes a share by 10 to 60% of itself, and typically moves a centre by 0.1 eV, or by 0.3 for an early metal's d and 0.7 for a metal's p."}, "notes": ["Our DFT code projects the states on free atoms' orbitals, made orthogonal by Löwdin's method, and our own script averages over energy, so counts and shares are approximate.", "A shell's centre is the mean energy of the middle 80% of its filled states, over all its element's atoms, and its marks are the means around their 10% and 90% points. Its count includes its share of the bonds, so a formally empty shell has one too.", "Energies are from the Fermi level, and states are counted down to −17 eV. A shell may have gaps between its marks, so its centre is a mean and needn't be a level. Weight in a distant band can pull a mark far out, and the centre too.", "Densities of states are of both spins, and are converged to about 5%, except beside narrow peaks and in dips. Those at the Fermi level are averaged over about 0.1 eV, so beside a steep edge they take in its tail.", "The rest of the states lies in shells that aren't named, such as most elements' outer s, or in no orbital, as between the atoms. Most metals' empty p shells aren't projected on, so their neighbours' counts and shares take in part of that weight.", "The empty d shell of Sr is projected on for the shares, and not for the counts.", "The d shell of Sr is wide enough to take in part of the neighbours' states, so its weight at the Fermi level can be too high."], "structure": {"cell": {"a": 6.429, "b": 4.249, "c": 9.37, "beta": 107.19}, "sites": [["Sr", "2e", 0.2043, 0.25, 0.4253], ["Sr", "2e", 0.7176, 0.25, 0.9329], ["Al", "2e", 0.6581, 0.25, 0.2782], ["Si", "2e", 0.1577, 0.25, 0.7823]], "relaxed_in": "r²SCAN", "starting_structure": "a calculated one from the Alexandria database"}, "values": {"filled_shells": {"Al 3p": {"electrons_per_atom": 2.8, "centre_eV": -1.5, "lower_mark_eV": -5.7, "upper_mark_eV": -0.1}, "Si 3p": {"electrons_per_atom": 3.7, "centre_eV": -1.85, "lower_mark_eV": -4.3, "upper_mark_eV": -0.6}}, "states_at_the_fermi_level_per_eV_per_atom": 0.55, "mean_states_per_eV_per_atom_in_ranges_from_the_fermi_level": {"−1.5 to 0 eV": 0.67, "−0.3 to 0 eV": 0.85, "0 to 0.3 eV": 0.34, "0 to 1.5 eV": 0.5}, "shares_at_the_fermi_level_percent": {"Sr 4d": 46, "Al 3p": 34, "Si 3p": 14, "the rest": 6}, "states_at_the_fermi_level_per_eV_per_atom_of_its_element": {"Sr 4d": 0.5, "Al 3p": 0.76, "Si 3p": 0.31}}, "ground_state": {"method": "r²SCAN", "program": "our DFT code", "energy_above_hull_meV_per_atom": 33, "magnetic_order": "none"}, "notes_on_the_results": {"notes": ["Within 1.5 eV of the Fermi level the density of states, per eV and atom and averaged over about 0.1 eV, is highest (0.92) at −0.15 eV. It stays above half of that from −0.38 to +0.08 eV. Within 1.5 eV of the Fermi level it is lowest (0.26) at +0.30 eV.", "The remaining notes are on the crystal's structure and ground state.", "Another structure of this formula, one built by analogy with a form of Sr₂GaSi, in space group Amm2, lies 12 meV per atom below the crystal."]}, "run_times": {"this_property": ["Our DFT code, r²SCAN single point with density of states, 2 runs (8 atoms, 216 k-points, 1,408-point k-mesh for the density of states): 23 to 29 s each on 16 vCPUs (AMD EPYC).", "Of these, the runs added for the analysis of the shells (methods run: r²SCAN) used 6.1 vCPU-minutes.", "Of these, the runs added for the analysis of the Fermi level (methods run: r²SCAN) used 7.7 vCPU-minutes.", "A calculation may also rest on runs that weren't added for it."]}}